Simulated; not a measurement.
{"formula": "CuAg3Zn4", "space_group": "P4/mmm", "property": "relaxed structure and formation energy", "method": {"name": "r²SCAN", "program": "dft", "known_error": "On alloys and other crystals with few anions or none in our tests, it missed measured formation enthalpies by 0.05 eV per atom and volumes by 1.5% on average. Its competing phases and elements may have used any of our builds. Put on one zero, their energies agreed within 0.13 meV per atom in nine of ten, but about one magnetic run in fifty ended in another state."}, "notes": ["The hull is built from a list of measured and predicted phases of these elements, in the same method. Most of those were relaxed by a learned potential and then loosely by DFT, which in a few left the potential's cell as it was.", "In our tests the cohesive energies of 22 transition metals missed by 0.4 eV per atom on average, and a compound carries its elements' errors in proportion.", "The states at the Fermi level are averaged over about 0.1 eV.", "A label such as Ag1 counts that element's sites, in the structure's order.", "The formation energy is relative to fcc Cu, fcc Ag and hcp Zn.", "Our list of phases has no other structure of this formula, so none was compared."], "values": {"formation_energy_eV_per_atom": -0.048, "energy_above_hull_meV_per_atom": 24, "cohesive_energy_eV_per_atom": 2.35, "band_gap_eV": 0.0, "states_at_fermi_level_per_eV_per_atom": 0.23, "unenhanced_sommerfeld_coefficient_mJ_per_K2_per_mol_of_atoms": 0.55, "density_g_per_cm3": 9.13, "volume_Å3_per_atom": 14.74, "magnetic_order": "none", "dimensions_of_bonding": 3, "is_polar": false, "nearest_neighbours_Å": {"Cu–Zn": 2.53, "Ag–Zn": 2.74}, "neighbours": {"Cu": "8 Zn at 2.53 Å and 4 Cu at 2.97 Å", "Ag1": "8 Zn at 2.74 Å and 4 Ag at 2.97 Å [cuboctahedron]", "Ag2": "8 Zn at 2.74 Å and 4 Ag at 2.97 Å", "Zn1": "4 Cu at 2.53 Å, 4 Ag at 2.74 Å and 5 Zn (1 at 2.81 and 4 at 2.97 Å)", "Zn2": "8 Ag at 2.74 Å and 4 Zn at 2.97 Å [cuboctahedron]"}, "shortest_distances_of_other_pairs_Å": {"Cu–Ag": 3.17}, "lowest_mixture_of_other_formulas": [{"formula": "Ag6Zn7", "space_group": "R-3m", "share_of_atoms": 0.366, "formation_energy_eV_per_atom": -0.052, "structure_is_from": "Alexandria"}, {"formula": "Cu5Zn8", "space_group": "I-43m", "share_of_atoms": 0.325, "formation_energy_eV_per_atom": -0.126, "structure_is_from": "the Materials Project"}, {"formula": "Ag2Zn", "space_group": "P-62m", "share_of_atoms": 0.309, "formation_energy_eV_per_atom": -0.038, "structure_is_from": "Alexandria"}], "energy_above_that_mixture_meV_per_atom": 24}, "structure": {"cell": {"a": 2.968, "c": 13.389}, "sites": [["Cu", "1a", 0, 0, 0], ["Ag", "1b", 0, 0, 0.5], ["Ag", "2g", 0, 0, 0.2368], ["Zn", "2h", 0.5, 0.5, 0.1049], ["Zn", "2h", 0.5, 0.5, 0.3683]], "relaxed_in": "r²SCAN", "before_relaxation": {"source": "a calculated one from the Alexandria database", "space_group": "P4/mmm", "cell": {"a": 2.889, "c": 14.881}, "sites": [["Cu", "1a", 0, 0, 0], ["Ag", "1b", 0, 0, 0.5], ["Ag", "2g", 0, 0, 0.2377], ["Zn", "2h", 0.5, 0.5, 0.1063], ["Zn", "2h", 0.5, 0.5, 0.3688]]}}, "notes_on_the_results": {"notes": ["DFT reaches this structure both by itself and after a learned potential has taken the relaxation's first steps. No distortion of lower symmetry was looked for, except any that an order of spins or orbitals brings, so the crystal may be unstable against one.", "No lower state came from starting with parallel spins."]}, "run_times": {"relaxation_and_ground_state": ["The learned potential PET-MAD, first guess at the structure, which DFT may not use (8 atoms): 8 s on 4 vCPUs (AMD EPYC).", "r²SCAN single point, 6 runs (8 atoms): from 8 s (288 k-points, light settings) to 16 s (864 k-points) on 4 vCPUs (AMD EPYC), summing to 66 s.", "r²SCAN relaxation, 4 runs (8 atoms): from 12 s (128 k-points, 2 steps) to 25 s (324 k-points, 8 steps) on 4 vCPUs (AMD EPYC), summing to 75 s.", "r²SCAN single point with band energies (8 atoms, 507 k-points, bands at 198 k-points): 9 s on 16 vCPUs (AMD EPYC).", "Together these used 12 vCPU-minutes."]}}